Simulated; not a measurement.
{"reaction": "AsH2(iPr) → AsH + C3H8", "what": "Reductive elimination of H–iPr from isopropylarsine, in the gas", "ligands": {"iPr": "isopropyl"}, "about": "Each species is calculated as one uncharged molecule in vacuum, in its lowest form found, whatever its form in a real solid, liquid or vapour. Molecules are chosen to fill series, and some have never been made.", "series": ["Reductive elimination of H–iPr from MH2(iPr), in the gas", "Reductive elimination of H–X from AsH2X, in the gas"], "method": {"program": "The DFT code, in Gaussian basis sets, with all electrons and scalar relativity (X2C).", "structures": "Shapes, conformers and spins were searched with the learned potential OrbMol-v2. The lowest few of each spin were then relaxed in PBE0-D3(BJ), which also gave the harmonic vibrations. That used x2c-TZVPPall on C and H, and the energies' basis on other atoms.", "energies": "Single points on those structures, each with a search for lower electronic states, in x2c-TZVPPall (quadruple zeta from K on) with added diffuse functions, and with no counterpoise correction. Open shells are unrestricted, and so is a singlet where that lowers it. Each species has the spin that is lowest in ωB97M-V, which is the main method. ωB97M(2) is a double hybrid.", "CCSD(T)": "On restricted Hartree–Fock orbitals, in x2c-TZVPPall, plus MP2's change on going to x2c-QZVPPall with added diffuse functions. Hf to Hg instead have cc-pwCVTZ-PP and cc-pwCVQZ-PP, with core potentials. The valence is correlated, with any shells just under it, and the rest is frozen. It isn't extrapolated to a complete basis.", "thermal_terms": "An ideal gas at 1 bar, of rigid rotors with PBE0-D3(BJ)'s unscaled harmonic vibrations. The entropy of modes under about 100 cm⁻¹ is damped by Grimme's formula. Only one conformer counts, so entropies and free energies of floppy molecules are rough. All the methods share these terms, and the spin–orbit shift.", "charges_and_bond_orders": "Intrinsic charges and spin populations come from the DFT code's own form of intrinsic atomic orbitals, and bond orders are Wiberg–Mayer indices in similar orbitals.", "spin_orbit_coupling": "Only degenerate radicals' first-order lowering is counted, from their PBE0 orbitals, or for a free atom from the DFT code's built-in PBE atom."}, "check_against_measurements": "This reaction counts as unchecked, as the check had too few cases like it. On 16 measured enthalpies of reductive elimination (of H2, CH4, SiH4 or a halogen, mostly from groups 13 and 14), ωB97M-V is off by a mean of 11 kJ/mol (3.7%), and passes the marks that were set beforehand.", "check_of_the_search": "Of 139 random reactions that were searched again, with 2.5 times the effort and other random starts, 0 of 263 species and 2 of 32 saddles came out over 4 kJ/mol lower. The largest fall in a barrier was 41 kJ/mol (13%). The reaction enthalpies moved by a mean of 0.1 kJ/mol (0.04%). That leaves out 1 whose repeat hadn't ended.", "products_less_reactants": {"enthalpy_at_298_K_kJ_per_mol": {"ωB97M-V": 122.0, "PBE0-D3(BJ)": 127.9, "r²SCAN-D4": 124.4, "ωB97M(2)": 130.7, "CCSD(T)": 124.3}, "agreement": "The 5 values agree on its sign. They span 9 kJ/mol, or 7% of ωB97M-V's.", "its_parts_kJ_per_mol": {"ωB97M-V electronic energy": 121.0, "spin–orbit shift": -0.7, "PBE0-D3(BJ) zero-point energy": -2.5, "heating to 298 K": 4.3}, "PBE0-D3(BJ)_entropy_at_298_K_J_per_mol_K": 140, "ωB97M-V_Gibbs_energy_at_1_bar_kJ_per_mol": {"298 K": 80, "500 K": 52, "700 K": 25}, "D3(BJ)_dispersion's_part_of_PBE0's_value_kJ_per_mol": 10.3}, "barrier": {"path": "One step, in the reactant's spin, in which a hydrogen moves from the centre to the ligand, which leaves. No other mechanism was searched, and one may be faster. No saddle in the product's spin was searched, nor the crossing to it, so the real rate may be higher or lower by powers of ten.", "search": "It's the lowest found in 16 tries with the learned potential OrbMol-v2, refined in ωB97M-V. Only the potential's own saddle, which lies close by, was followed downhill to both sides. ", "check_against_measurements": "This reaction counts as unchecked, as the check had too few cases like it. A check on 9 measured activation energies (of β-hydride elimination from alkyls of B, Al and Ga, and of the decay of SiH4, Si2H6 and GeH4) missed its marks, as only 5 gave a saddle in PBE0. With ωB97M-V added for such saddles, 9 of the same cases give one, and ωB97M-V is off by a mean of 10 kJ/mol (6.3%), and most on Si2H6, whose saddle lies under its products. Its changes between like molecules are 83% off, and too few are clear for a verdict.", "notes": ["PBE0-D3(BJ) gave no saddle here that could be followed down to both sides, so for this barrier the structures and vibrations of the saddle and the reactants are ωB97M-V's.", "The saddle is a singlet, and leads to products of that spin or to their complex. Reaching the triplet product needs a change of spin, and a saddle in that spin may lie lower."], "from_the_separate_reactants_to_the_saddle_without_tunnelling": {"enthalpy_at_298_K_kJ_per_mol": {"ωB97M-V": 197.8, "PBE0-D3(BJ)": 195.5, "r²SCAN-D4": 194.2, "ωB97M(2)": 201.5, "CCSD(T)": 200.3}, "agreement": "The 5 values agree on its sign. They span 7 kJ/mol, or 4% of ωB97M-V's.", "its_parts_kJ_per_mol": {"ωB97M-V electronic energy": 203.2, "spin–orbit shift": 0.0, "ωB97M-V zero-point energy": -4.7, "heating to 298 K": -0.7}, "ωB97M-V_entropy_at_298_K_J_per_mol_K": -3, "ωB97M-V_Gibbs_energy_at_1_bar_kJ_per_mol": {"298 K": 199, "500 K": 200, "700 K": 201}, "D3(BJ)_dispersion's_part_of_PBE0's_value_kJ_per_mol": 0.0}, "saddle_in_ωB97M-V_with_PBE0's_charges_and_orders": {"imaginary_wavenumber_cm⁻¹": 587, "breaking": [{"bond": "As–H", "length_Å": 1.623, "order": 0.52}, {"bond": "As–C", "length_Å": 2.323, "order": 0.57}], "forming": [{"bond": "C–H", "length_Å": 1.313, "order": 0.43}], "moving_hydrogen's_intrinsic_charge_e": 0.15, "centre's_intrinsic_charge_e": -0.16, "atoms_Å": "As 0.000 0.000 0.000; H -0.512 -1.249 0.900; H -0.786 -0.645 -1.127; C -1.301 0.158 2.677; C -1.572 -0.784 1.519; C -2.899 -0.578 0.816; H -1.467 1.191 2.378; H -1.967 -0.080 3.509; H -0.276 0.067 3.037; H -1.561 -1.810 1.915; H -3.004 0.455 0.492; H -3.713 -0.819 1.505; H -2.996 -1.222 -0.056"}}, "rates": {"method": "Transition-state theory for this one path, with no tunnelling or recrossing. It's capped where the step or its reverse would outrun the collisions of hard spheres 5 Å across. No saddle in the product's spin was searched, nor the crossing to it, so the real rate may be higher or lower by powers of ten. It's the forward rate alone, in the high-pressure limit, so a small molecule at a reactor's pressure can be far slower, and a surface far faster. The rates aren't checked against measurements, and an error of 10 kJ/mol changes one 8-fold at 300 °C. The methods share their entropies, whose error can be tenfold too, and isn't in the spread.", "200 °C": {"log10_of_the_rate_per_s": {"ωB97M-V": -9.0, "PBE0-D3(BJ)": -8.8, "r²SCAN-D4": -8.6, "ωB97M(2)": -9.4, "CCSD(T)": -9.3}, "spread_across_methods_in_powers_of_ten": 0.8, "in_ωB97M-V": {"set_by": "the saddle", "ΔH_kJ_per_mol": 197, "log10_of_the_prefactor_of_exp(−ΔH/RT)_per_s": 12.7}}, "300 °C": {"log10_of_the_rate_per_s": {"ωB97M-V": -5.1, "PBE0-D3(BJ)": -4.9, "r²SCAN-D4": -4.8, "ωB97M(2)": -5.5, "CCSD(T)": -5.4}, "spread_across_methods_in_powers_of_ten": 0.7, "in_ωB97M-V": {"set_by": "the saddle", "ΔH_kJ_per_mol": 196, "log10_of_the_prefactor_of_exp(−ΔH/RT)_per_s": 12.7}}, "400 °C": {"log10_of_the_rate_per_s": {"ωB97M-V": -2.4, "PBE0-D3(BJ)": -2.2, "r²SCAN-D4": -2.1, "ωB97M(2)": -2.7, "CCSD(T)": -2.6}, "spread_across_methods_in_powers_of_ten": 0.6, "in_ωB97M-V": {"set_by": "the saddle", "ΔH_kJ_per_mol": 196, "log10_of_the_prefactor_of_exp(−ΔH/RT)_per_s": 12.8}}}, "species": [{"species": "AsH2(iPr)", "name": "isopropylarsine", "formula": "C3H9As", "spin": "singlet", "starts_relaxed": {"by the learned potential": 24, "by DFT, until clearly higher": 2}, "in_PBE0-D3(BJ)": {"bonds_to_the_centre": [{"ligand": "H", "count": 2, "distances_Å": {"As–H": 1.522}, "bond_order": 0.98, "relaxed_force_constant_N_per_m": 278, "ligand's_intrinsic_charge_e": -0.03}, {"ligand": "iPr", "count": 1, "distances_Å": {"As–C": 1.986}, "bond_order": 0.96, "relaxed_force_constant_N_per_m": 221, "ligand's_intrinsic_charge_e": -0.11}], "angles_degrees": {"C–As–H": [95, 96], "H–As–H": [92]}, "centre's_charge_e": {"intrinsic": 0.18, "Bader": 0.79}, "dipole_moment_D": 1.12, "highest_filled_level_eV": -7.09, "orbital_gap_eV": 6.79, "zero_point_energy_kJ_per_mol": 287.0, "entropy_at_298_K_J_per_mol_K": 337, "strongest_harmonic_infrared_bands_[cm⁻¹,km/mol]": [[2170, 96], [2184, 118], [3030, 68], [3100, 51], [3126, 21]], "atoms_Å": "As 0.000 0.000 0.000; H -0.619 -0.970 -0.995; H -0.552 1.203 -0.753; C -1.308 1.056 2.311; C -1.492 -0.072 1.308; C -2.866 -0.045 0.669; H -1.410 2.030 1.826; H -2.067 1.000 3.096; H -0.328 1.022 2.791; H -1.347 -1.029 1.819; H -3.019 0.886 0.117; H -3.649 -0.109 1.433; H -3.007 -0.872 -0.028"}}, {"species": "AsH", "name": "arsenic monohydride", "formula": "HAs", "spin": "triplet", "⟨S²⟩_in_ωB97M-V": 2.004, "spins_tried": ["singlet", "triplet"], "starts_relaxed": {"by the learned potential": 18, "by DFT, until clearly higher": 2}, "in_PBE0-D3(BJ)": {"bonds_to_the_centre": [{"ligand": "H", "count": 1, "distances_Å": {"As–H": 1.528}, "bond_order": 1.0, "relaxed_force_constant_N_per_m": 274, "ligand's_intrinsic_charge_e": -0.01}], "centre's_charge_e": {"intrinsic": 0.01, "Bader": 0.28}, "centre's_intrinsic_spin_population": 2.05, "dipole_moment_D": 0.14, "highest_filled_level_eV": -6.99, "orbital_gap_eV": 4.14, "zero_point_energy_kJ_per_mol": 12.9, "entropy_at_298_K_J_per_mol_K": 208, "strongest_harmonic_infrared_bands_[cm⁻¹,km/mol]": [[2162, 119]], "atoms_Å": "As 0.000 0.000 0.000; H -1.428 -0.419 0.349"}}, {"species": "C3H8", "name": "propane", "formula": "C3H8", "smiles": "CCC", "spin": "singlet"}], "run_times": ["search over shapes, conformers and spins, with the learned potential OrbMol-v2, 3 runs (2 to 13 atoms): 13 to 40 s each on 4 vCPUs (AMD EPYC).", "PBE0-D3(BJ) relaxations and vibrations, in the DFT code, 3 runs (2 to 13 atoms): 11 to 177 s each on 4 vCPUs (AMD EPYC).", "single points in four functionals, with PBE0's charges and bond orders, in the DFT code, 5 runs (2 to 13 atoms): 10 to 128 s each on 4 vCPUs (AMD EPYC).", "CCSD(T) in a triple-zeta basis, and MP2 in a quadruple-zeta one, in the DFT code, 3 runs (13 atoms): 39 to 41 s each on 16 vCPUs (AMD EPYC).", "CCSD(T) in a triple-zeta basis, and MP2 in a quadruple-zeta one, in the DFT code (2 atoms): 4 s on 4 vCPUs (AMD EPYC).", "CCSD(T) in a triple-zeta basis, and MP2 in a quadruple-zeta one, in the DFT code (11 atoms): 12 s on 8 vCPUs (AMD EPYC).", "search for the saddle point, with the learned potential OrbMol-v2 (13 atoms): 131 s on 4 vCPUs (AMD EPYC).", "PBE0-D3(BJ) saddle search and vibrations, in the DFT code (13 atoms): 397 s on 4 vCPUs (AMD EPYC).", "ωB97M-V saddle search, relaxations and vibrations, in the DFT code (13 atoms): 232 s on 8 vCPUs (AMD EPYC)."]}